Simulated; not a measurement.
{"formula": "Sc2Fe3Pt", "space_group": "P6_3/mmc", "property": "plasma frequency and Fermi velocity", "method": {"name": "r²SCAN", "program": "The DFT code and BoltzTraP2 26.3.1", "known_error": "In our tests on 28 metals, its plasma frequencies missed the measured ones by 13% in the median and were mostly too high, most of all in the magnets Fe and FeSn, at 1.7 and 2.6 times the measured."}, "notes": ["BoltzTraP2 interpolated the bands from 105 irreducible k-points. The sums over the Fermi surface are at 300 K, without spin–orbit coupling. The plasma frequency is Drude's, unscreened. All electrons are taken to have one mean free path λ, which isn't calculated. Correlations that make electrons heavier are left out.", "These are the figures of the magnetic order that is given, and can change much with that order.", "The remaining notes are on the crystal's structure and ground state.", "r²SCAN puts the magnetic metals Cr, Fe and Co too low in energy beside many of their compounds, so one that has been made can seem unstable, most of all where that element is among its competing phases.", "r²SCAN can give a metal moments that are too large, or that the real one lacks, and can choose the wrong order."], "values": {"plasma_frequency_eV": 2.88, "rms_fermi_velocity_1e5_m_per_s": 2.92, "resistivity_times_mean_free_path_1e-16_ohm_m2": 21.2, "lowest_plasma_frequency_eV": 2.86, "highest_plasma_frequency_eV": 2.92, "resistivity_times_mean_free_path_along_best_axis_1e-16_ohm_m2": 20.2, "resistivity_times_mean_free_path_along_worst_axis_1e-16_ohm_m2": 21.7, "spin_polarisation_of_current_percent": 48}, "structure": {"cell": {"a": 5.004, "c": 8.543}, "sites": [["Sc", "4f", "1/3", "2/3", 0.0631], ["Fe", "6h", 0.8278, 0.6556, 0.25], ["Pt", "2a", 0, 0, 0]], "relaxed_in": "r²SCAN", "starting_structure": "a calculated one from the Alexandria database"}, "ground_state": {"method": "r²SCAN", "program": "dft", "energy_above_hull_meV_per_atom": 47, "magnetic_order": "ferrimagnetic"}, "notes_on_the_results": {"notes": ["The plasma frequency is 2.86 eV in the ab plane and 2.92 along c, with a root mean square of 2.88.", "The resistivity times λ is 21.7 × 10⁻¹⁶ Ω m² in the ab plane and 20.2 along c, with a harmonic mean of 21.2.", "The mean plasma frequency is 2.48 eV for the majority spin and 1.47 eV for the minority spin, which add in squares. In these sums the two spins have 0.17 and 0.40 states per eV and atom, with root-mean-square velocities of 4.57 and 1.79 × 10⁵ m/s. With one relaxation time, the current's spin polarisation is 48%, in favour of the majority spin."]}, "run_times": {"this_property": ["r²SCAN single point with band energies, 3 runs (12 atoms, 600 k-points, spin-polarised): from 18 s (bands at 105 k-points) to 37 s (bands at 320 k-points) on 16 vCPUs (AMD EPYC), summing to 79 s.", "BoltzTraP2, band interpolation and Boltzmann transport, 2 runs (12 atoms, 14 bands): 7 s (48 irreducible k-points) and 7 s (105 irreducible k-points) on 4 vCPUs (Intel Xeon).", "Together these used 22 vCPU-minutes."]}}